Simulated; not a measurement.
{"formula": "Cs2UI4Cl2", "space_group": "C2/m", "property": "orbital make-up of the electronic states", "method": {"name": "r²SCAN+U (U = 1 eV on uranium), with Löwdin's projections of the states", "program": "dft", "known_error": "We haven't tested it with a U on an f shell, and without a U another choice of orbitals often changes a share by 10 to 60% of itself, and typically moves a centre by 0.1 eV, or by 0.3 for an early metal's d and 0.7 for a metal's p."}, "notes": ["The DFT code projects the states on free atoms' orbitals, made orthogonal by Löwdin's method, and our own script averages over energy, so counts and shares are approximate.", "A shell's centre is the mean energy of the middle 80% of its filled states, over all its element's atoms, and its marks are the means around their 10% and 90% points. Its count includes its share of the bonds, so a formally empty shell has one too.", "Energies are from the valence-band top, and states are counted down to −12 eV, or −17 for Cs 5p, U 6d, I 5p and Cl 3p. A shell may have gaps between its marks, so its centre is a mean and needn't be a level. Weight in a distant band can pull a mark far out, and the centre too.", "The U lowers the filled states of the shell that it acts on and raises the empty ones, so these figures depend on its size.", "In reality the 5f states of U are much changed by spin–orbit coupling and by correlation, which are left out, so their figures are only a rough guide.", "The shares of the highest filled and the lowest empty state are means over any states that are degenerate with them. Those within 0.3 eV can differ, since a flatter band nearby can outweigh that state.", "The rest of the states lies in shells that aren't named, such as most elements' outer s, or in no orbital, as between the atoms. Most metals' empty p shells aren't projected on, so their neighbours' counts and shares take in part of that weight.", "The empty d shell of Cs isn't projected on, so the other atoms' shares take in part of that weight.", "The d shell of U is wide enough to take in part of the neighbours' states, so its weight in the filled states can be too high.", "These states are calculated without spin–orbit coupling, which would split Cs 5p and I 5p.", "The remaining notes are on the crystal's structure and ground state.", "The ground state's moments on uranium are the spins alone, without the orbital moments that spin–orbit coupling brings. The real moments on uranium, and their order, may be quite different, or they may vanish.", "In our tests on UO₂, CeO₂ and CeF₃, the gap in r²SCAN+U was about 1 to 3 eV too narrow (against the measured gaps in Chen and Kaltsoyannis, J. Phys. Chem. C 126, 11426, 2022; Lukens et al., Chemical Science, 2023; and Itoh et al., Journal of Luminescence, 2009).", "With spin–orbit coupling a gap in r²SCAN+U is usually too narrow, so it needn't be nearer the real one than the gap without.", "r²SCAN+U can choose the wrong magnetic order, or give one to a crystal that really has none."], "caution": "The crystal's structure or ground state is in some doubt; see the notes after the results.", "structure": {"cell": {"a": 13.663, "b": 8.532, "c": 6.822, "beta": 97.78}, "sites": [["Cs", "4i", 0.3411, 0, 0.706], ["U", "2a", 0, 0, 0], ["I", "8j", 0.1026, 0.2537, 0.7869], ["Cl", "4i", 0.1462, 0, 0.2816]], "relaxed_in": "r²SCAN+U (U = 1 eV on uranium)", "starting_structure": "a calculated one from the Alexandria database"}, "values": {"filled_shells": {"Cs 5p": {"electrons_per_atom": 6.0, "centre_eV": -7.6, "lower_mark_eV": -7.6, "upper_mark_eV": -7.6}, "U 6d": {"electrons_per_atom": 2.3, "centre_eV": null, "lower_mark_eV": null, "upper_mark_eV": -1.6}, "U 5f": {"electrons_per_atom": 2.8, "centre_eV": -0.84, "lower_mark_eV": -2.2, "upper_mark_eV": -0.2}, "I 5p": {"electrons_per_atom": 5.4, "centre_eV": -1.3, "lower_mark_eV": -2.4, "upper_mark_eV": -0.6}, "Cl 3p": {"electrons_per_atom": 5.4, "centre_eV": -2.74, "lower_mark_eV": -3.7, "upper_mark_eV": -1.8}}, "shares_within_0.3_eV_of_the_valence_band_top_percent": {"U 5f": 61, "I 5p": 36, "Cl 3p": 2, "the rest": 1}, "shares_within_0.3_eV_of_the_conduction_band_bottom_percent": {"U 5f": 84, "Cl 3p": 7, "I 5p": 7, "the rest": 2}, "shares_of_the_highest_filled_state_percent": {"I 5p": 54, "U 5f": 44, "Cl 3p": 2, "the rest": 1}, "shares_of_the_lowest_empty_state_percent": {"U 5f": 84, "Cl 3p": 10, "I 5p": 3, "the rest": 3}, "other_spins_edge_below_the_valence_band_top_eV": 0.38, "other_spins_edge_above_the_conduction_band_bottom_eV": 0.96, "top_and_bottom_have_opposite_spins": false}, "ground_state": {"method": "r²SCAN+U", "program": "dft", "energy_above_hull_meV_per_atom": 8, "magnetic_order": "ferromagnetic", "kind_of_order_is_decided_in_this_method": false}, "notes_on_the_results": {"notes": ["Part of U 6d lies far down, among the s bands, which pull its lower mark down to −12.9 eV, and can pull its centre too, which comes out at −3.81 eV, so neither is given as a value.", "The highest energy at which Cs 5p holds most of the states is −7.51 eV, and the next band begins 3.60 eV above that.", "The remaining notes are on the crystal's structure and ground state.", "The magnetic order is undecided, since the lowest states are too close to rank with confidence.", "The gap depends on the order: in r²SCAN+U and on the same k-points, another state, with opposed spins and no net moment, has a gap that is 0.14 eV wider.", "The electrons with a U may settle in several states, and this is the lowest that a search found in this cell."]}, "run_times": {"this_property": ["r²SCAN+U single point with density of states (9 atoms, 4×4×4 k-mesh, 8×8×8 k-mesh for the density of states, spin-polarised): 2.4 min on 16 vCPUs (Intel Xeon)."]}}